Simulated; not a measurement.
{"formula": "CuAlGeSe4", "space_group": "I-4", "property": "Bader charges", "method": {"name": "r²SCAN, with Bader's analysis of the density", "program": "our DFT code", "known_error": "In our tests on over 100 crystals, our DFT code's and VASP's mean charges of an element differed by 0.01 e in the median, and by about 0.3 e at most, in perchlorates, where our DFT code's match a calculation with all the electrons."}, "notes": ["A Bader charge is not an oxidation state: in a salt it's usually smaller, and in an alloy it also counts how the atoms share the space.", "Our own script averages the atoms' charges, and gives any maximum of the density on a bond between two like atoms of a non-metal or metalloid to those atoms.", "The remaining notes are on the crystal's structure and ground state.", "r²SCAN puts Cu's and Ag's filled d levels too high, so such a compound's gap is typically 0.6 to 1.1 eV too narrow, and can close."], "values": {"mean_charges_e": {"Cu": 0.43, "Al": 2.2, "Ge": 0.99, "Se": -0.91}, "mean_basin_volumes_Å3": {"Cu": 15.4, "Al": 6.5, "Ge": 16.1, "Se": 31.5}}, "structure": {"cell": {"a": 5.526, "c": 10.735}, "sites": [["Cu", "2a", 0, 0, 0], ["Al", "2c", 0, 0.5, 0.25], ["Ge", "2b", 0, 0, 0.5], ["Se", "8g", 0.2359, 0.2582, 0.6312]], "relaxed_in": "r²SCAN", "starting_structure": "a calculated one from the Materials Project"}, "ground_state": {"method": "r²SCAN", "program": "our DFT code", "energy_above_hull_meV_per_atom": 0, "magnetic_order": "none"}, "run_times": {"this_property": ["Our DFT code, r²SCAN single point with Bader charges (7 atoms, 245 k-points): 18 s on 4 vCPUs (AMD EPYC)."]}}